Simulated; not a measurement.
{"formula": "CsBa2Br5", "space_group": "P2_1/c", "property": "lattice thermal conductivity", "of": {"temperature_K": 600}, "method": {"name": "the phonons' Boltzmann equation with three-phonon, four-phonon and isotope scattering, and wave-like tunnelling between branches, on forces from r²SCAN+rVV10", "program": "The DFT code, phono3py 4.13 and FourPhonon 1.3, with our own scripts for the force constants", "known_error": "In our tests near 300 K, some in PBEsol, crystals that were too anharmonic for this method or had imaginary modes came out at 0.3 to 4 times the measured value."}, "notes": ["An element's sites are numbered in the order in which the structure lists them.", "Wavevectors q are in the reciprocal axes of the conventional cell.", "The remaining notes are on the crystal's structure and ground state.", "The gap of a halide in r²SCAN+rVV10 is typically 25 to 35% too narrow, by our tests."], "caution": "Some of these results are doubtful; see the notes after them.", "structure": {"cell": {"a": 9.981, "b": 8.63, "c": 13.648, "beta": 90.19}, "sites": [["Cs", "4e", 0.0096, 0.0613, 0.3336], ["Ba", "4e", 0.2502, 0.573, 0.4906], ["Ba", "4e", 0.4981, 0.0352, 0.324], ["Br", "4e", 0.0415, 0.1812, 0.077], ["Br", "4e", 0.2728, 0.6887, 0.7217], ["Br", "4e", 0.2822, 0.5436, 0.9987], ["Br", "4e", 0.2847, 0.1611, 0.8089], ["Br", "4e", 0.4589, 0.1674, 0.0946]], "relaxed_in": "r²SCAN+rVV10", "starting_structure": "a measured one from the Crystallography Open Database"}, "values": {"conductivity_W_per_m_K": null}, "ground_state": {"method": "r²SCAN+rVV10", "program": "dft", "energy_above_hull_meV_per_atom": 0, "magnetic_order": "none"}, "notes_on_the_results": {"notes": ["The conductivity isn't settled, since in displacements as large as thermal motion's at 600 K the cubic forces are 35.1% of the harmonic ones, and we trust force constants of the lattice at rest only up to 30%. The fitted force constants give no imaginary phonon.", "Its phonons' widths are on average 10.8% of their frequencies, where we trust this perturbation theory only up to 8%. Without four-phonon scattering, whose calculated rates are unsure once they are so high, the mean width would be 6.5%. The solution itself came to 0.32 W/(m K), as a mean over directions. That and the figures below may be far off, and count as no values. In our tests, crystals that were too anharmonic mostly came out at 0.4 to 0.9 times their measured conductivities, but CuI at 4 times. The force constants were fitted to the forces in 70 randomly displaced supercells, with Born charges found by perturbation theory with r²SCAN.", "By direction, the solution came to 0.31 W/(m K) along a, 0.34 along b and 0.31 along c, and its principal values are 0.30, 0.32 and 0.34. The lowest lies 43° from c.", "The heat capacity is 1.12 MJ/(m³ K). In displacements as large as classical thermal motion's, the cubic forces are 35% of the harmonic ones. The strongest bonds set that figure, which says little of a loosely held atom. Over all the modes, most of which carry little heat, the phonons' widths are on average 10.8% of their frequencies, and would be 6.5% without four-phonon scattering. Four-phonon collisions make 22% of the scattering of those that carry the heat.", "Half of the heat is carried by phonons below 19 cm⁻¹, and nine tenths below 68, in a spectrum that reaches 158. Half is carried by free paths of over 6.0 nm, in modes that hold 0.55% of the heat capacity. Half is carried by phonons that are faster than 1.4 km/s, and half by those that live longer than 3.7 ps. These medians follow whichever modes still carry the heat, so more scattering can raise them.", "By frequency, in steps of 20 cm⁻¹ from zero, the shares of the heat are 52, 27, 9, 3, 3 and 2%, with 4% above 120. By branch, counted from the lowest at each wavevector, the first 6 carry 24, 25, 22, 3, 3 and 1%, and the other 90 together 23%.", "These are the 8 modes with the largest shares of the heat on this mesh of 175 wavevectors, each with its number of equivalent wavevectors, its frequency, speed and lifetime, and their joint share: branch 3 at q = (0, 1/7, 0), ×2, 15 cm⁻¹, 2.7 km/s, 10 ps, 4.0%; branch 3 at q = (1/5, 0, 0), ×2, 19 cm⁻¹, 2.7 km/s, 7.6 ps, 4.0%; branch 2 at q = (0, 0, 1/5), ×2, 8 cm⁻¹, 1.6 km/s, 22 ps, 2.5%; branch 3 at q = (0, 1/7, 1/5), ×4, 19 cm⁻¹, 2.4 km/s, 4.6 ps, 2.4%; branch 3 at q = (1/5, 1/7, 0), ×4, 25 cm⁻¹, 2.6 km/s, 3.2 ps, 2.3%; branch 1 at q = (1/5, 1/7, 0), ×4, 12 cm⁻¹, 1.4 km/s, 12 ps, 2.3%; branch 1 at q = (0, 0, 1/5), ×2, 7 cm⁻¹, 1.4 km/s, 24 ps, 2.2%; branch 1 at q = (0, 1/7, 1/5), ×4, 10 cm⁻¹, 1.4 km/s, 12 ps, 2.1%. The modes nearest Γ also stand for the longer waves that the mesh misses, so their shares, and those of the lowest frequencies, depend on the mesh. The four-phonon rates are sampled at random, so the lifetime and share of a mode that is scattered mostly that way can be far off.", "It would be 13% higher without four-phonon scattering, the same with one isotope of each element, and the same by relaxation times, which treat every collision as resisting the flow. Tunnelling between modes gives 60% of it, or 0.19 W/(m K), which is left out of the shares of the heat above. Our own correction for the longest sound waves, which phono3py's mesh samples poorly, gives 7% of the conductivity. In grains of 100 nm, whose walls scatter every phonon, it is 0.30 W/(m K), or 94% as much. That includes 0.19 W/(m K) of tunnelling, which was calculated again with the walls' scattering added to the modes' widths. Of the heat in those grains, tunnelling aside, half is carried below 21 cm⁻¹ and nine tenths below 73, and the lowest three branches carry 67%. With tunnelling, the conductivity within such a grain is 0.30 W/(m K) along a, 0.32 along b and 0.30 along c. Tunnelling isn't calculated again for the mean values without four-phonon scattering and with one isotope of each element, but is held at 0.19 W/(m K).", "By the fitted force constants, the lowest optical mode at Γ is 31 cm⁻¹, with 47% of its kinetic energy on Br (26% on Br1), 35% on Cs and 18% on Ba (11% on Ba2); and the lowest mode of the waves that double the cell, at q = (0, 0, 1/2), is 17 cm⁻¹, with 46% of its kinetic energy on Br (10% on Br4), 36% on Ba (19% on Ba2 and 17% on Ba1) and 18% on Cs. Under 40 cm⁻¹ the fit can be off by tens of cm⁻¹, and can hide a weak instability. A mode can be low because its atoms are heavy, so these shares needn't show which atom is held most loosely.", "At 600 K its phonons are strongly damped. Heat then also shifts their frequencies, which is left out, and can change the value by a third or more.", "A separate calculation of its harmonic spectrum, by frozen waves, found no imaginary mode at its own wavevectors."]}, "run_times": {"this_property": ["Drawing of randomly displaced supercells: 5 s on 4 vCPUs (Intel Xeon).", "r²SCAN+rVV10 single point, 74 runs: from 7 s (96 atoms, 1 k-point) to 1.9 min (160 atoms, 4 k-points) on 16 vCPUs, summing to 37 min.", "r²SCAN DFPT permittivity and Born charges with their ground state (32 atoms, 8 k-points, further k-points of its own for the field's response): 25 s on 16 vCPUs (AMD EPYC).", "phono3py and FourPhonon, phonon Boltzmann transport with three-phonon scattering and randomly sampled four-phonon processes, after a fit of force constants to given forces (32 atoms, 175 three-phonon q-points): 10 min on 16 vCPUs (AMD EPYC).", "Together these used 13 vCPU-hours."]}}